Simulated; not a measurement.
{"formula": "RbLiCrO4", "space_group": "P31c", "property": "lattice thermal conductivity", "of": {"temperature_K": 600}, "method": {"name": "the phonons' Boltzmann equation with three-phonon, four-phonon and isotope scattering, and wave-like tunnelling between branches, on forces from r²SCAN", "program": "The DFT code, phono3py 4.13 and FourPhonon 1.3, with our own scripts for the force constants", "known_error": "In our tests near 300 K, some in PBEsol, crystals that were too anharmonic for this method or had imaginary modes came out at 0.3 to 4 times the measured value."}, "notes": ["The crystal is taken as perfectly ordered, and any mixing of its elements on one kind of site, as in a solid solution, would usually lower the conductivity, and greatly if their masses differ widely.", "An element's sites are numbered in the order in which the structure lists them.", "Wavevectors q are in the reciprocal axes of the conventional cell.", "The remaining notes are on the crystal's structure and ground state.", "In a chromate or an alkali metal's vanadate, the gap in r²SCAN can be too wide, as four were by 15 to 23% in our tests."], "caution": "Some of these results are doubtful; see the notes after them.", "structure": {"cell": {"a": 5.365, "c": 9.187}, "sites": [["Rb", "2a", 0, 0, 0], ["Li", "2b", "1/3", "2/3", 0.1849], ["Cr", "2b", "1/3", "2/3", 0.7966], ["O", "2b", "1/3", "2/3", 0.9753], ["O", "6c", 0.0371, 0.3841, 0.7397]], "relaxed_in": "r²SCAN", "starting_structure": "a calculated one from the Materials Project"}, "values": {"conductivity_W_per_m_K": null}, "ground_state": {"method": "r²SCAN", "program": "dft", "energy_above_hull_meV_per_atom": 0, "magnetic_order": "none"}, "notes_on_the_results": {"notes": ["The conductivity isn't settled, since at 600 K the calculated widths of its phonons are on average 44.1% of their frequencies, counting none as over 100%, and we trust this perturbation theory only up to 8%. Without four-phonon scattering, whose calculated rates are unsure once they are so high, the mean width would be 9.5%. The fitted force constants give no imaginary phonon.", "The solution itself came to 0.67 W/(m K), as a mean over directions. That and the figures below may be far off, and count as no values. In our tests, crystals that were too anharmonic mostly came out at 0.4 to 0.9 times their measured conductivities, but CuI at 4 times. The force constants were fitted to the forces in 100 randomly displaced supercells, with Born charges found by perturbation theory with r²SCAN.", "By direction, the solution came to 0.65 W/(m K) in the plane of a and b, and 0.72 along c.", "The heat capacity is 2.29 MJ/(m³ K). In displacements as large as classical thermal motion's, the cubic forces are 22% of the harmonic ones. The strongest bonds set that figure, which says little of a loosely held atom. Over all the modes, most of which carry little heat, the phonons' widths are on average 44.1% of their frequencies, and would be 9.5% without four-phonon scattering. Four-phonon collisions make 66% of the scattering of those that carry the heat.", "Half of the heat is carried by phonons below 65 cm⁻¹, and nine tenths below 404, in a spectrum that reaches 991 and whose widest gap runs from 495 to 914. Half is carried by free paths of over 0.19 nm, in modes that hold 4.4% of the heat capacity. Half is carried by phonons that are faster than 1.8 km/s, and half by those that live longer than 0.21 ps. These medians follow whichever modes still carry the heat, so more scattering can raise them.", "By frequency, in steps of 50 cm⁻¹ from zero, the shares of the heat are 43, 13, 9, 12, 0, 0, 3, 9 and 7%, with 4% above 450. By branch, counted from the lowest at each wavevector, the first 6 carry 13, 22, 13, 1, 2 and 1%, and the other 36 together 49%.", "These are the 8 modes with the largest shares of the heat on this mesh of 605 wavevectors, each with its number of equivalent wavevectors, its frequency, speed and lifetime, and their joint share: branch 2 at q = (1/11, 0, 0), ×6, 17 cm⁻¹, 2.6 km/s, 2.9 ps, 8.3%; branch 3 at q = (0, 0, 1/5), ×2, 35 cm⁻¹, 4.6 km/s, 1.3 ps, 5.1%; branch 2 at q = (1/11, 0, 1/5), ×12, 24 cm⁻¹, 2.6 km/s, 0.60 ps, 3.4%; branch 3 at q = (1/11, 0, 1/5), ×12, 42 cm⁻¹, 3.6 km/s, 0.22 ps, 2.2%; branch 1 at q = (1/11, 0, 1/5), ×12, 20 cm⁻¹, 2.4 km/s, 0.41 ps, 1.9%; branch 3 at q = (1/11, 0, 0), ×6, 24 cm⁻¹, 3.6 km/s, 0.33 ps, 1.8%; branch 1 at q = (1/11, 0, 0), ×6, 12 cm⁻¹, 1.8 km/s, 0.89 ps, 1.2%; branch 2 at q = (1/11, 1/11, 0), ×6, 29 cm⁻¹, 2.4 km/s, 0.57 ps, 1.1%. The modes nearest Γ also stand for the longer waves that the mesh misses, so their shares, and those of the lowest frequencies, depend on the mesh. The four-phonon rates are sampled at random, so the lifetime and share of a mode that is scattered mostly that way can be far off.", "It would be 35% higher without four-phonon scattering, the same with one isotope of each element, and the same by relaxation times. Tunnelling between modes gives 89% of it, or 0.60 W/(m K), which is left out of the shares of the heat above. In grains of 100 nm, whose walls scatter every phonon, it is 0.67 W/(m K), or 100% as much. That includes 0.60 W/(m K) of tunnelling, which was calculated again with the walls' scattering added to the modes' widths. Of the heat in those grains, tunnelling aside, half is carried below 71 cm⁻¹ and nine tenths below 404, and the lowest three branches carry 46%. With tunnelling, the conductivity within such a grain is 0.65 W/(m K) along a, 0.65 along b and 0.71 along c. Tunnelling isn't calculated again for the mean values without four-phonon scattering and with one isotope of each element, but is held at 0.60 W/(m K).", "By the fitted force constants, the lowest optical mode at Γ is 51 cm⁻¹, with 72% of its kinetic energy on O (54% on O2 and 18% on O1) and 20% on Rb; and the lowest mode of the waves that double the cell, at A, is 41 cm⁻¹, moving the atoms mostly perpendicular to c, with 39% of its kinetic energy on Rb, 35% on O (34% on O2) and 22% on Cr. A mode can be low because its atoms are heavy, so these shares needn't show which atom is held most loosely.", "At 600 K its phonons are strongly damped. Heat then also shifts their frequencies, which is left out, and can change the value by a third or more. The widths and the four-phonon share may be too high, and the conductivity too low, since the crystal has stiff bonds, with phonons up to 991 cm⁻¹, and where such bonds swing, as in a molecular ion, this method can overstate four-phonon scattering.", "A separate calculation of its harmonic spectrum, by frozen waves, found no imaginary mode at its own wavevectors."]}, "run_times": {"this_property": ["Drawing of randomly displaced supercells: 3 s on 4 vCPUs (Intel Xeon).", "r²SCAN single point, 80 runs: from 6 s (56 atoms, 6 k-points) to 16 s (70 atoms, 2×2×2 k-mesh) on 16 vCPUs (AMD EPYC), summing to 14 min.", "r²SCAN single point, 24 runs: from 18 s (42 atoms, 6 k-points) to 26 s (42 atoms, 2×2×2 k-mesh) on 4 vCPUs (AMD EPYC), summing to 8.7 min.", "r²SCAN DFPT permittivity and Born charges with their ground state (14 atoms, 48 k-points, further k-points of its own for the field's response): 12 s on 16 vCPUs (AMD EPYC).", "phono3py and FourPhonon, phonon Boltzmann transport with three-phonon scattering and randomly sampled four-phonon processes, after a fit of force constants to given forces (14 atoms, 605 three-phonon q-points): 3.1 min on 16 vCPUs (Intel Xeon).", "Together these used 5.3 vCPU-hours."]}}